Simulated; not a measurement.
{"material": "amorphous Tb₁O₁.₂₉N₀.₁₄ on Si₃Ge", "family": "amorphous insulators on silicon, germanium and other cubic channels", "design": {"channel": "Si3Ge", "host": "Tb", "guest": null, "share": 0.5, "nitrogen": 0.1}, "what": "one periodic stack of amorphous Tb₁O₁.₂₉N₀.₁₄ and Si₃Ge(001), with two interfaces", "formula": "Tb46Ge24N8O73Si64", "method": "A stack is periodic, with two abrupt interfaces on Si₃Ge(001), and has no native oxide, interlayer, hydrogen or fixed charge. The insulator has just enough extra anions to take the electrons of the faces' cut bonds. The channel is an unstrained, ordered cell of eight atoms, and not a random alloy. The insulator was melted and quenched between the faces by the learned potential PET-MAD, with every mass set to 25 u, under restraints that keep the channel whole, its back bonds free of anions, the anions apart and the film unpolarised. Then r²SCAN relaxed it for up to about eight steps at one k-point, with the channel's inner planes held, and lined up the two sides by the potentials at their atoms. The insulator's edges are medians over 6 cells of the glass alone, which PET-MAD quenched and r²SCAN relaxed. They are from PBE0 with 1/ε∞ of exact exchange, in one snapshot of PET-MAD's zero-point and 300 K vibrations. The channel's edges are HSE06's at r²SCAN's lattice, with the valence edge raised as spin–orbit coupling raises r²SCAN's. The code is our DFT code, but for the channel's lattice and spin–orbit shift and the glass's ε∞, which are VASP's.", "check_against_measurements": {"summary": "This method failed its check, against internal photoemission from one group on 12 channels and photoemission from seven groups on silicon. Between channels, a change in the insulator's conduction edge over the channel's valence edge was 0.68 eV off (root mean square), where 0.5 was allowed and predicting no change gives 0.70. A change of insulator was 0.69 eV off for electrons, against 0.64, and 0.87 for holes, against 0.92. Without silica, both were about twice as far off as predicting no change. Against internal photoemission, the conduction edges of insulators other than silica lay 0.5 eV too low on silicon, on average, and 0.5 eV too high on germanium. Barriers for holes were 0.7 eV too high on average, and Al₂O₃'s and HfO₂'s on silicon 0.9 to 2.3 eV too high. Nine of the alloy channels weren't compared, SiGe among them. The channel's gap, which the barrier for electrons subtracts, is unchecked, as are the density, the permittivity and the bonds.", "properties": {}}, "known_limit": "Where our DFT code holds a lanthanide's 4f shell in the core, it uses pslibrary's PAW files with an added f projector. That projector was set by agreement with VASP, so a repeat in VASP isn't wholly independent.", "caveats": ["The potential feels no long-range field, and it sets where the ions near the interface end up, and so the interface's dipole. Melting eight pairs again in r²SCAN moved their mean barriers by up to 0.7 eV, and the standard errors leave that out.", "A stack has a gap if r²SCAN gives it over 0.3 eV at its one k-point. The others are averaged in, and the mean is unsound if they are the majority.", "The learned potential treated Tb as Y. DFT has Tb with its 4f shell in the core, so the edges leave out any 4f levels.", "By our own rule, a cell is partly crystallised if its cations' strongest Bragg peak is over half a perfect crystal's. Glassy ones have 0.15 to 0.4 of it, and some lie between.", "The hybrid's gaps of these glasses can miss those of real films by about 2 eV either way. Silica's is 9.9 eV against a measured 8.9 (Afanas'ev and Stesmans, 2000)."], "this_stack": {"electron_barrier_ev": 2.306, "hole_barrier_ev": 0.911, "r2scan_gap_at_one_k_point_ev": 0.958}, "mean_of_all_stacks": {"electron_barrier_ev": 1.836, "hole_barrier_ev": 1.381, "percent_with_a_gap": 80.0}, "partly_crystallised": false, "strongest_bragg_peak_of_the_cations": 0.35, "mean_atom_of_the_channel_faces": {"bonds_to_insulator_anions": 2.0, "bonds_to_insulator_cations": 0.0, "bonds_along_the_face": 0.0, "share_with_under_four_bonds": 0.0}, "largest_force_left_ev_angstrom": 0.015, "quench_ps": 13.8, "structure_from_learned_potential": {"lattice_angstrom": [[10.99, 0.0, 0.0], [0.0, 10.99, 0.0], [0.0, 0.0, 31.379]], "sites_fractional": [["Si", 0.9681, 0.9684, 0.4417], ["Si", 0.2604, 0.2837, 0.4432], ["Si", 0.0132, 0.5287, 0.4364], ["Si", 0.2258, 0.7139, 0.4418], ["Si", 0.5119, 0.0246, 0.4372], ["Si", 0.7198, 0.2215, 0.4399], ["Si", 0.4658, 0.4872, 0.4397], ["Si", 0.7858, 0.7624, 0.4414], ["Ge", 0.117, 0.3744, 0.3948], ["Si", 0.3691, 0.1373, 0.3982], ["Ge", 0.1247, 0.8723, 0.4], ["Si", 0.3671, 0.6243, 0.393], ["Ge", 0.618, 0.3757, 0.3985], ["Si", 0.8685, 0.1169, 0.3963], ["Ge", 0.6245, 0.8701, 0.3978], ["Si", 0.8809, 0.6348, 0.3915], ["Si", 0.9938, 0.2441, 0.3515], ["Ge", 0.2495, 0.002, 0.3535], ["Si", 0.0057, 0.7555, 0.3496], ["Ge", 0.2472, 0.4969, 0.3488], ["Si", 0.4967, 0.2509, 0.3515], ["Ge", 0.7461, 0.9969, 0.35], ["Si", 0.4979, 0.7485, 0.3512], ["Ge", 0.7501, 0.5012, 0.3519], ["Si", 0.1236, 0.1264, 0.3065], ["Si", 0.3764, 0.3736, 0.3065], ["Si", 0.1236, 0.6264, 0.3065], ["Si", 0.3764, 0.8736, 0.3065], ["Si", 0.6236, 0.1264, 0.3065], ["Si", 0.8764, 0.3736, 0.3065], ["Si", 0.6236, 0.6264, 0.3065], ["Si", 0.8764, 0.8736, 0.3065], ["Si", 0.9986, 0.0014, 0.2636], ["Si", 0.2514, 0.2486, 0.2636], ["Si", 0.9986, 0.5014, 0.2636], ["Si", 0.2514, 0.7486, 0.2636], ["Si", 0.4986, 0.0014, 0.2636], ["Si", 0.7514, 0.2486, 0.2636], ["Si", 0.4986, 0.5014, 0.2636], ["Si", 0.7514, 0.7486, 0.2636], ["Ge", 0.1236, 0.3736, 0.2199], ["Si", 0.3764, 0.1264, 0.2199], ["Ge", 0.1236, 0.8736, 0.2199], ["Si", 0.3764, 0.6264, 0.2199], ["Ge", 0.6236, 0.3736, 0.2199], ["Si", 0.8764, 0.1264, 0.2199], ["Ge", 0.6236, 0.8736, 0.2199], ["Si", 0.8764, 0.6264, 0.2199], ["Si", 0.9986, 0.2486, 0.1751], ["Ge", 0.2514, 0.0014, 0.1751], ["Si", 0.9986, 0.7486, 0.1751], ["Ge", 0.2514, 0.5014, 0.1751], ["Si", 0.4986, 0.2486, 0.1751], ["Ge", 0.7514, 0.0014, 0.1751], ["Si", 0.4986, 0.7486, 0.1751], ["Ge", 0.7514, 0.5014, 0.1751], ["Si", 0.1236, 0.1264, 0.1313], ["Si", 0.3764, 0.3736, 0.1313], ["Si", 0.1236, 0.6264, 0.1313], ["Si", 0.3764, 0.8736, 0.1313], ["Si", 0.6236, 0.1264, 0.1313], ["Si", 0.8764, 0.3736, 0.1313], ["Si", 0.6236, 0.6264, 0.1313], ["Si", 0.8764, 0.8736, 0.1313], ["Si", 0.9982, 0.0017, 0.0865], ["Si", 0.2539, 0.2481, 0.0879], ["Si", 0.0002, 0.4983, 0.0899], ["Si", 0.2511, 0.75, 0.0878], ["Si", 0.5005, 0.0018, 0.0894], ["Si", 0.7534, 0.2497, 0.0869], ["Si", 0.5016, 0.4992, 0.0866], ["Si", 0.7532, 0.7479, 0.0876], ["Ge", 0.1191, 0.3683, 0.0461], ["Si", 0.3906, 0.1348, 0.0444], ["Ge", 0.1176, 0.8677, 0.0416], ["Si", 0.385, 0.6347, 0.0446], ["Ge", 0.6255, 0.3697, 0.0401], ["Si", 0.8873, 0.1381, 0.0417], ["Ge", 0.6267, 0.8782, 0.0456], ["Si", 0.8835, 0.6221, 0.0452], ["Si", 0.9912, 0.2766, 0.9931], ["Ge", 0.2692, 0.9964, 0.0047], ["Si", 0.0224, 0.7076, 0.9968], ["Ge", 0.2421, 0.509, 0.0069], ["Si", 0.532, 0.2212, 0.9936], ["Ge", 0.7463, 0.0189, 0.0019], ["Si", 0.4881, 0.7795, 0.9988], ["Ge", 0.7762, 0.4843, 0.9977], ["Tb", 0.5009, 0.833, 0.7502], ["O", 0.9027, 0.6396, 0.7488], ["O", 0.8748, 0.0357, 0.6028], ["Tb", 0.4795, 0.5414, 0.9381], ["O", 0.0384, 0.3343, 0.8054], ["O", 0.5419, 0.8165, 0.5456], ["O", 0.1735, 0.97, 0.7819], ["O", 0.4606, 0.9626, 0.4803], ["O", 0.6036, 0.2657, 0.7566], ["Tb", 0.1502, 0.3413, 0.6991], ["O", 0.3109, 0.4314, 0.9642], ["O", 0.3212, 0.434, 0.6779], ["Tb", 0.0404, 0.959, 0.935], ["Tb", 0.6026, 0.4673, 0.7668], ["Tb", 0.3252, 0.5799, 0.7283], ["Tb", 0.3284, 0.051, 0.8326], ["O", 0.4741, 0.1982, 0.6592], ["N", 0.8582, 0.6357, 0.6473], ["N", 0.4797, 0.029, 0.7857], ["Tb", 0.7504, 0.4761, 0.8766], ["Tb", 0.5826, 0.1793, 0.8877], ["Tb", 0.5699, 0.8906, 0.8449], ["Tb", 0.861, 0.8267, 0.6248], ["O", 0.9769, 0.2249, 0.7089], ["O", 0.3666, 0.1766, 0.5734], ["O", 0.1747, 0.3847, 0.8878], ["Tb", 0.7724, 0.205, 0.5751], ["O", 0.1315, 0.5152, 0.74], ["O", 0.9277, 0.4659, 0.4737], ["O", 0.7239, 0.5494, 0.9487], ["O", 0.1637, 0.1673, 0.8435], ["O", 0.3633, 0.8299, 0.8446], ["O", 0.1439, 0.031, 0.5913], ["Tb", 0.2532, 0.3522, 0.8204], ["O", 0.9531, 0.4995, 0.8732], ["O", 0.5099, 0.5464, 0.4854], ["O", 0.3077, 0.7607, 0.7582], ["Tb", 0.4073, 0.6236, 0.838], ["O", 0.7049, 0.4513, 0.7078], ["Tb", 0.2169, 0.897, 0.7157], ["O", 0.1887, 0.2624, 0.4883], ["N", 0.1184, 0.6162, 0.4638], ["O", 0.9534, 0.7495, 0.9542], ["N", 0.5438, 0.7394, 0.9516], ["N", 0.8851, 0.8574, 0.4658], ["O", 0.5303, 0.6393, 0.7225], ["O", 0.3939, 0.2413, 0.8627], ["Tb", 0.07, 0.1448, 0.7743], ["O", 0.4808, 0.2693, 0.9482], ["Tb", 0.0201, 0.0873, 0.6544], ["Tb", 0.1262, 0.5832, 0.8997], ["Tb", 0.4322, 0.1671, 0.7346], ["O", 0.9569, 0.7883, 0.8186], ["O", 0.1917, 0.086, 0.6946], ["O", 0.6193, 0.0829, 0.5879], ["O", 0.5442, 0.5118, 0.8766], ["O", 0.2353, 0.703, 0.6684], ["Tb", 0.4779, 0.7439, 0.6037], ["O", 0.07, 0.4861, 0.6548], ["O", 0.1787, 0.5952, 0.831], ["N", 0.9995, 0.8071, 0.5685], ["Tb", 0.2601, 0.562, 0.5243], ["Tb", 0.7479, 0.7619, 0.9367], ["O", 0.4208, 0.9663, 0.6974], ["O", 0.0876, 0.5291, 0.5588], ["Tb", 0.6921, 0.0858, 0.7755], ["O", 0.9752, 0.2251, 0.5468], ["O", 0.7596, 0.5158, 0.8079], ["Tb", 0.9976, 0.5251, 0.7977], ["Tb", 0.0148, 0.6508, 0.694], ["Tb", 0.9625, 0.6617, 0.5221], ["Tb", 0.9211, 0.4816, 0.6087], ["O", 0.5215, 0.5514, 0.6216], ["O", 0.7172, 0.6773, 0.4771], ["O", 0.1287, 0.6112, 0.98], ["O", 0.6174, 0.1208, 0.4539], ["O", 0.0651, 0.2309, 0.952], ["O", 0.3841, 0.9278, 0.6072], ["Tb", 0.3119, 0.0992, 0.6381], ["Tb", 0.1558, 0.8007, 0.8223], ["O", 0.641, 0.8151, 0.6438], ["O", 0.3322, 0.6373, 0.9066], ["O", 0.758, 0.2884, 0.8814], ["O", 0.6344, 0.1219, 0.9776], ["O", 0.3558, 0.395, 0.4561], ["Tb", 0.7815, 0.2762, 0.6975], ["Tb", 0.6625, 0.607, 0.6696], ["O", 0.8119, 0.9449, 0.9581], ["O", 0.8233, 0.5533, 0.5515], ["O", 0.6873, 0.0518, 0.8478], ["O", 0.8903, 0.087, 0.7923], ["Tb", 0.8718, 0.9604, 0.8446], ["O", 0.3173, 0.7325, 0.4829], ["Tb", 0.5209, 0.7598, 0.4837], ["O", 0.2338, 0.0392, 0.951], ["Tb", 0.9935, 0.9989, 0.548], ["O", 0.3717, 0.8726, 0.9893], ["O", 0.3171, 0.4195, 0.5709], ["O", 0.7739, 0.2723, 0.4854], ["Tb", 0.4852, 0.35, 0.604], ["O", 0.4587, 0.007, 0.89], ["O", 0.1574, 0.2495, 0.632], ["Tb", 0.3344, 0.846, 0.9142], ["Tb", 0.2425, 0.5341, 0.6259], ["Tb", 0.5903, 0.0127, 0.6545], ["O", 0.6927, 0.8857, 0.7752], ["O", 0.3997, 0.4799, 0.7874], ["Tb", 0.4717, 0.0157, 0.5509], ["O", 0.9609, 0.0718, 0.8894], ["O", 0.7098, 0.0901, 0.7004], ["O", 0.0185, 0.0605, 0.4788], ["O", 0.821, 0.3093, 0.6298], ["Tb", 0.7058, 0.471, 0.5084], ["Tb", 0.1705, 0.8295, 0.609], ["Tb", 0.992, 0.2717, 0.8736], ["O", 0.8893, 0.3773, 0.9788], ["Tb", 0.276, 0.2537, 0.9238], ["O", 0.2596, 0.2496, 0.7586], ["Tb", 0.7792, 0.718, 0.7955], ["Tb", 0.9812, 0.264, 0.4811], ["N", 0.0354, 0.8734, 0.6673], ["Tb", 0.1885, 0.2594, 0.5646], ["O", 0.7428, 0.7979, 0.8705], ["O", 0.6346, 0.35, 0.5581], ["O", 0.2948, 0.6839, 0.578], ["O", 0.5613, 0.7101, 0.808], ["N", 0.1405, 0.8336, 0.8941]]}, "structure_after_r2scan": {"lattice_angstrom": [[10.99, 0.0, 0.0], [0.0, 10.99, 0.0], [0.0, 0.0, 31.379]], "sites_fractional": [["Si", 0.969, 0.9697, 0.4405], ["Si", 0.263, 0.2819, 0.4414], ["Si", 0.0142, 0.5269, 0.4354], ["Si", 0.2279, 0.7111, 0.4409], ["Si", 0.5151, 0.022, 0.4357], ["Si", 0.7229, 0.219, 0.4384], ["Si", 0.469, 0.485, 0.4382], ["Si", 0.7865, 0.762, 0.4401], ["Ge", 0.1176, 0.3727, 0.3943], ["Si", 0.3713, 0.1349, 0.3976], ["Ge", 0.1263, 0.8719, 0.4004], ["Si", 0.3689, 0.6234, 0.3925], ["Ge", 0.6211, 0.3742, 0.398], ["Si", 0.8704, 0.1163, 0.395], ["Ge", 0.6253, 0.8684, 0.3967], ["Si", 0.8827, 0.6345, 0.3908], ["Si", 0.9942, 0.244, 0.3507], ["Ge", 0.2499, 0.0011, 0.3529], ["Si", 0.0068, 0.756, 0.3493], ["Ge", 0.2475, 0.4965, 0.3485], ["Si", 0.4974, 0.2507, 0.3511], ["Ge", 0.7462, 0.9965, 0.3494], ["Si", 0.4981, 0.7478, 0.3506], ["Ge", 0.7514, 0.5017, 0.3514], ["Si", 0.1236, 0.1264, 0.3065], ["Si", 0.3764, 0.3736, 0.3065], ["Si", 0.1236, 0.6264, 0.3065], ["Si", 0.3764, 0.8736, 0.3065], ["Si", 0.6236, 0.1264, 0.3065], ["Si", 0.8764, 0.3736, 0.3065], ["Si", 0.6236, 0.6264, 0.3065], ["Si", 0.8764, 0.8736, 0.3065], ["Si", 0.9986, 0.0014, 0.2636], ["Si", 0.2514, 0.2486, 0.2636], ["Si", 0.9986, 0.5014, 0.2636], ["Si", 0.2514, 0.7486, 0.2636], ["Si", 0.4986, 0.0014, 0.2636], ["Si", 0.7514, 0.2486, 0.2636], ["Si", 0.4986, 0.5014, 0.2636], ["Si", 0.7514, 0.7486, 0.2636], ["Ge", 0.1236, 0.3736, 0.2199], ["Si", 0.3764, 0.1264, 0.2199], ["Ge", 0.1236, 0.8736, 0.2199], ["Si", 0.3764, 0.6264, 0.2199], ["Ge", 0.6236, 0.3736, 0.2199], ["Si", 0.8764, 0.1264, 0.2199], ["Ge", 0.6236, 0.8736, 0.2199], ["Si", 0.8764, 0.6264, 0.2199], ["Si", 0.9986, 0.2486, 0.1751], ["Ge", 0.2514, 0.0014, 0.1751], ["Si", 0.9986, 0.7486, 0.1751], ["Ge", 0.2514, 0.5014, 0.1751], ["Si", 0.4986, 0.2486, 0.1751], ["Ge", 0.7514, 0.0014, 0.1751], ["Si", 0.4986, 0.7486, 0.1751], ["Ge", 0.7514, 0.5014, 0.1751], ["Si", 0.1236, 0.1264, 0.1313], ["Si", 0.3764, 0.3736, 0.1313], ["Si", 0.1236, 0.6264, 0.1313], ["Si", 0.3764, 0.8736, 0.1313], ["Si", 0.6236, 0.1264, 0.1313], ["Si", 0.8764, 0.3736, 0.1313], ["Si", 0.6236, 0.6264, 0.1313], ["Si", 0.8764, 0.8736, 0.1313], ["Si", 0.9972, 0.0016, 0.0866], ["Si", 0.2529, 0.2489, 0.0883], ["Si", 0.9995, 0.4981, 0.0906], ["Si", 0.2503, 0.7503, 0.0883], ["Si", 0.5004, 0.002, 0.0893], ["Si", 0.7529, 0.25, 0.087], ["Si", 0.5008, 0.4995, 0.0869], ["Si", 0.7519, 0.749, 0.0879], ["Ge", 0.1183, 0.3692, 0.0467], ["Si", 0.3875, 0.1345, 0.0446], ["Ge", 0.1164, 0.8672, 0.0423], ["Si", 0.3832, 0.6344, 0.0452], ["Ge", 0.6237, 0.3704, 0.0406], ["Si", 0.8853, 0.137, 0.0415], ["Ge", 0.6254, 0.8775, 0.0453], ["Si", 0.8802, 0.621, 0.0464], ["Si", 0.9901, 0.278, 0.9943], ["Ge", 0.2677, 0.994, 0.006], ["Si", 0.019, 0.7076, 0.999], ["Ge", 0.2397, 0.5099, 0.0076], ["Si", 0.5284, 0.2229, 0.9946], ["Ge", 0.7424, 0.0198, 0.0015], ["Si", 0.4854, 0.7778, 0.9997], ["Ge", 0.775, 0.4838, 0.9986], ["Tb", 0.5043, 0.8325, 0.7479], ["O", 0.9105, 0.6475, 0.7502], ["O", 0.8793, 0.0353, 0.6021], ["Tb", 0.4755, 0.5381, 0.9381], ["O", 0.038, 0.3334, 0.8063], ["O", 0.5463, 0.8118, 0.5452], ["O", 0.1716, 0.971, 0.7825], ["O", 0.4649, 0.9601, 0.479], ["O", 0.6023, 0.2677, 0.7556], ["Tb", 0.1536, 0.336, 0.7], ["O", 0.3036, 0.4339, 0.964], ["O", 0.3258, 0.4272, 0.6786], ["Tb", 0.0378, 0.9538, 0.9377], ["Tb", 0.6038, 0.4698, 0.7679], ["Tb", 0.3268, 0.5779, 0.7285], ["Tb", 0.3253, 0.0545, 0.8319], ["O", 0.4803, 0.1959, 0.6576], ["N", 0.8643, 0.6328, 0.6471], ["N", 0.4783, 0.0288, 0.7846], ["Tb", 0.75, 0.4785, 0.8774], ["Tb", 0.5768, 0.1838, 0.8886], ["Tb", 0.564, 0.8929, 0.8442], ["Tb", 0.8657, 0.8248, 0.6253], ["O", 0.9762, 0.2217, 0.7095], ["O", 0.3707, 0.1736, 0.5729], ["O", 0.1728, 0.3869, 0.8884], ["Tb", 0.7767, 0.2037, 0.5736], ["O", 0.1337, 0.5084, 0.741], ["O", 0.9268, 0.4651, 0.4722], ["O", 0.7218, 0.5474, 0.9498], ["O", 0.1605, 0.1685, 0.8462], ["O", 0.3583, 0.8331, 0.8453], ["O", 0.1481, 0.0289, 0.5906], ["Tb", 0.2516, 0.3566, 0.8209], ["O", 0.9523, 0.5007, 0.874], ["O", 0.5131, 0.5427, 0.4839], ["O", 0.3108, 0.7607, 0.7584], ["Tb", 0.4041, 0.6263, 0.8374], ["O", 0.7124, 0.4527, 0.7101], ["Tb", 0.2181, 0.8995, 0.7169], ["O", 0.1942, 0.2591, 0.4868], ["N", 0.1208, 0.6131, 0.4619], ["O", 0.9478, 0.7526, 0.9573], ["N", 0.5388, 0.7364, 0.9526], ["N", 0.8844, 0.859, 0.4635], ["O", 0.5329, 0.6362, 0.7224], ["O", 0.3914, 0.2455, 0.8629], ["Tb", 0.0664, 0.146, 0.7757], ["O", 0.4764, 0.274, 0.9498], ["Tb", 0.0221, 0.0877, 0.654], ["Tb", 0.1248, 0.5852, 0.901], ["Tb", 0.4311, 0.1675, 0.7339], ["O", 0.9515, 0.7994, 0.8216], ["O", 0.1952, 0.0905, 0.6954], ["O", 0.6241, 0.0801, 0.5867], ["O", 0.5425, 0.5126, 0.8761], ["O", 0.2379, 0.6969, 0.6682], ["Tb", 0.4827, 0.7407, 0.604], ["O", 0.0739, 0.4805, 0.6549], ["O", 0.1753, 0.5968, 0.8313], ["N", 0.0031, 0.8041, 0.5687], ["Tb", 0.2646, 0.5587, 0.5239], ["Tb", 0.7414, 0.7616, 0.9375], ["O", 0.4207, 0.9663, 0.6955], ["O", 0.0913, 0.5238, 0.5573], ["Tb", 0.6906, 0.089, 0.7762], ["O", 0.9789, 0.2254, 0.546], ["O", 0.7636, 0.5185, 0.8084], ["Tb", 0.9955, 0.5245, 0.7988], ["Tb", 0.0208, 0.6483, 0.6941], ["Tb", 0.9651, 0.6579, 0.5218], ["Tb", 0.9241, 0.4774, 0.6085], ["O", 0.5262, 0.5457, 0.6215], ["O", 0.7204, 0.6759, 0.4758], ["O", 0.1241, 0.6114, 0.9817], ["O", 0.6208, 0.1179, 0.4519], ["O", 0.0662, 0.236, 0.9533], ["O", 0.3891, 0.9254, 0.6063], ["Tb", 0.316, 0.0962, 0.638], ["Tb", 0.1501, 0.8029, 0.824], ["O", 0.6441, 0.8122, 0.6446], ["O", 0.3308, 0.637, 0.9064], ["O", 0.7564, 0.2903, 0.882], ["O", 0.6295, 0.1233, 0.9781], ["O", 0.3592, 0.3923, 0.4536], ["Tb", 0.7818, 0.2748, 0.6977], ["Tb", 0.6669, 0.603, 0.6696], ["O", 0.8038, 0.9473, 0.9569], ["O", 0.826, 0.5484, 0.5506], ["O", 0.6805, 0.0555, 0.8487], ["O", 0.8872, 0.094, 0.7967], ["Tb", 0.8646, 0.9674, 0.8489], ["O", 0.3187, 0.7321, 0.4819], ["Tb", 0.5241, 0.757, 0.4829], ["O", 0.2287, 0.0356, 0.9528], ["Tb", 0.9978, 0.9963, 0.5474], ["O", 0.3712, 0.8727, 0.9904], ["O", 0.3226, 0.4155, 0.5699], ["O", 0.7772, 0.2679, 0.4839], ["Tb", 0.4912, 0.3444, 0.6029], ["O", 0.453, 0.0115, 0.8904], ["O", 0.1602, 0.2472, 0.6314], ["Tb", 0.3328, 0.8466, 0.9152], ["Tb", 0.2476, 0.5277, 0.6261], ["Tb", 0.5941, 0.0116, 0.654], ["O", 0.6911, 0.8885, 0.7749], ["O", 0.3986, 0.4804, 0.7875], ["Tb", 0.4751, 0.0136, 0.55], ["O", 0.9613, 0.0739, 0.8933], ["O", 0.711, 0.087, 0.7011], ["O", 0.0208, 0.0594, 0.4779], ["O", 0.8177, 0.3072, 0.6297], ["Tb", 0.7101, 0.467, 0.5059], ["Tb", 0.1746, 0.8259, 0.609], ["Tb", 0.9909, 0.272, 0.8748], ["O", 0.8872, 0.377, 0.9797], ["Tb", 0.2714, 0.2523, 0.9238], ["O", 0.261, 0.2445, 0.7616], ["Tb", 0.781, 0.7235, 0.7966], ["Tb", 0.9857, 0.2631, 0.4801], ["N", 0.0405, 0.8733, 0.6667], ["Tb", 0.1919, 0.2569, 0.5637], ["O", 0.7356, 0.8001, 0.8714], ["O", 0.6382, 0.3474, 0.5559], ["O", 0.2997, 0.6792, 0.5776], ["O", 0.5593, 0.7117, 0.8072], ["N", 0.1369, 0.8278, 0.8963]]}, "definitions": "The barrier for holes is the channel's valence edge less the insulator's, and that for electrons is the insulator's conduction edge less the channel's. By our own rule, the glass's valence edge passes over one filled level for every 20 anions, which in oxides usually puts it 0.2 to 0.7 eV under the highest, and with nitrogen can put it further. Its conduction edge passes over up to as many empty levels that are spread over fewer than ten atoms.", "run_times": ["r²SCAN and HSE06 on the channel's crystal in our DFT code (8 atoms): 120 s on 16 vCPUs (Intel Xeon).", "melt, quench and vibrations of the glass with PET-MAD, 6 runs (97 atoms): 5,318 to 5,458 s each on 4 vCPUs (AMD EPYC).", "r²SCAN relaxation of the glass in our DFT code, 6 runs (97 atoms): 115 to 506 s each on 16 vCPUs (AMD EPYC, Intel Xeon).", "levels of the glass in our DFT code, once with HSE06 and twice with dielectric-dependent PBE0, 6 runs (97 atoms): 297 to 489 s each on 16 vCPUs (AMD EPYC, Intel Xeon).", "melt and quench of the insulator on the channel with PET-MAD, 10 runs (215 atoms): 557 to 1,071 s each on 16 vCPUs (AMD EPYC, Intel Xeon).", "r²SCAN relaxation of the stack in our DFT code, 10 runs (215 atoms): 243 to 434 s each on 16 vCPUs (AMD EPYC, Intel Xeon)."]}